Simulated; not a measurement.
{"formula": "Ca2Pd2Cu", "space_group": "C2/c", "property": "plasma frequency and Fermi velocity", "method": {"name": "r²SCAN", "program": "The DFT code and BoltzTraP2 26.3.1", "known_error": "In our tests on 28 metals, its plasma frequencies missed the measured ones by 13% in the median and were mostly too high, most of all in the magnets Fe and FeSn, at 1.7 and 2.6 times the measured."}, "notes": ["BoltzTraP2 interpolated the bands from 774 irreducible k-points. The sums over the Fermi surface are at 300 K, without spin–orbit coupling. The plasma frequency is Drude's, unscreened. All electrons are taken to have one mean free path λ, which isn't calculated. Correlations that make electrons heavier are left out."], "caution": "The crystal's structure or ground state is in some doubt; see the notes after the results.", "values": {"plasma_frequency_eV": 3.94, "rms_fermi_velocity_1e5_m_per_s": 6.33, "resistivity_times_mean_free_path_1e-16_ohm_m2": 20.9, "lowest_plasma_frequency_eV": 3.65, "highest_plasma_frequency_eV": 4.29, "resistivity_times_mean_free_path_along_best_axis_1e-16_ohm_m2": 17.6, "resistivity_times_mean_free_path_along_worst_axis_1e-16_ohm_m2": 25.0}, "structure": {"cell": {"a": 9.725, "b": 5.53, "c": 7.854, "beta": 104.16}, "sites": [["Ca", "8f", 0.1506, 0.1356, 0.152], ["Pd", "8f", 0.1269, 0.3704, 0.5015], ["Cu", "4e", 0, 0.6484, 0.25]], "relaxed_in": "r²SCAN", "starting_structure": "a calculated one from the Alexandria database"}, "ground_state": {"method": "r²SCAN", "program": "dft", "energy_above_hull_meV_per_atom": 13, "magnetic_order": "none"}, "notes_on_the_results": {"notes": ["The plasma frequency is 4.29 eV at 11° from [10−1], 3.87 along b and 3.65 at 22° from the normal to the ab plane, with a root mean square of 3.94. On their own k-mesh, these sums have 0.30 states per eV and atom at the Fermi level.", "The resistivity times λ is 17.6 × 10⁻¹⁶ Ω m² at 5° from [10−1], 21.4 along b and 25.0 at 17° from [101], with a harmonic mean of 20.9.", "The remaining notes are on the crystal's structure and ground state.", "The crystal lies 13 meV per atom above another structure of this formula, one built by analogy with a form of Ca₂Pd₂Ag, in space group Immm."]}, "run_times": {"this_property": ["r²SCAN single point with band energies, 5 runs (10 atoms, 240 k-points): from 19 s (bands at 115 k-points) to 39 s (bands at 774 k-points) on 16 vCPUs (Intel Xeon), summing to 2.2 min.", "BoltzTraP2, band interpolation and Boltzmann transport, 3 runs (10 atoms, 5 bands): from 5 s (115 irreducible k-points) to 8 s (774 irreducible k-points) on 4 vCPUs (AMD EPYC), summing to 18 s.", "Together these used 37 vCPU-minutes."]}}